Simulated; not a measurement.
{"formula": "Ag2HgSnTe3S", "space_group": "Cm", "property": "phonon spectrum", "method": {"name": "harmonic phonons by finite displacements in r²SCAN+rVV10", "program": "The DFT code for the forces and phonopy 4.13 for the dynamical matrices, with our own scripts for the force constants, their interpolation and the sums", "known_error": "In our tests of r²SCAN on insulators without moments, the highest optical frequency at Γ, without any longitudinal shift, was typically 1.3% from the measured one (91 crystals) and the entropy at 298 K 1.2% (62), with nine in ten within about 6 and 4%, but one soft polar mode was 30% too low. Those tests had phonopy's usual interpolation, and not this one, which hasn't been tested against measurement. It's least sure for the softest sound waves, which it can make too stiff or too soft, and so for the displacements, above all in layers, chains or molecules."}, "notes": ["The force constants are from frozen waves at 6 distinct wavevectors, on a superlattice that is at least 12 Å across. The softest waves were calculated again with more k-points.", "The band gap in r²SCAN+rVV10 is too small for Born charges, so the LO–TO splitting is left out near Γ, and the top of each band of modes may be too low. So may the highest frequency, and any gap between the bands may be too wide or not be real.", "The sums over the modes are given whether or not the crystal survives to each temperature, and leave out anharmonicity and thermal expansion.", "An instability between the calculated wavevectors could be missed, as could a weak one to a uniform strain.", "The Debye temperature is that of a Debye spectrum with the same mean frequency, and can lie far from the usual one, which rests on the sound waves.", "Wavevectors q are in the reciprocal axes of the conventional cell. After ≡ comes the shortest equivalent one.", "The values leave out spin–orbit coupling.", "The remaining notes are on the crystal's structure and ground state.", "The ground state's two gaps alone don't show whether spin–orbit coupling has inverted the bands.", "r²SCAN+rVV10 puts Cu's and Ag's filled d levels too high, so such a compound's gap is typically 0.6 to 1.1 eV too narrow, and can close."], "caution": "Some of these results are doubtful; see the notes after them.", "values": {"has_imaginary_modes": false, "highest_frequency_cm-1": 314, "optical_frequencies_at_gamma_cm-1": [21, 21, 33, 39, 50, 52, 87, 92, 97, 126, 127, 128, 130, 134, 136, 150, 177, 180, 222, 242, 307], "frequencies_at_zone_boundary_cm-1": {"q = (0, 0, 1/2)": [15, 20, 21, 25, 32, 32, 42, 46, 70, 78, 98, 98, 122, 125, 128, 128, 133, 139, 153, 179, 184, 225, 243, 312], "q = (1, 0, 0) ≡ (0, 1, 0)": [18, 21, 23, 26, 27, 34, 43, 49, 80, 84, 84, 97, 121, 122, 125, 131, 132, 142, 156, 178, 181, 223, 243, 309], "q = (1, 0, 1/2)": [19, 21, 23, 23, 28, 35, 40, 46, 74, 89, 93, 96, 120, 121, 125, 134, 134, 140, 151, 179, 180, 224, 244, 311], "q = (1/2, 1/2, 0)": [22, 25, 28, 30, 32, 41, 50, 52, 70, 81, 88, 99, 121, 125, 130, 132, 134, 136, 148, 177, 182, 228, 245, 311], "q = (1/2, 1/2, 1/2)": [22, 26, 27, 32, 34, 41, 46, 52, 77, 79, 89, 95, 121, 124, 127, 129, 136, 138, 149, 176, 183, 225, 246, 314]}, "dispersion_cm-1": {"(ζ, 0, 0)": {"ζ = 0": [0, 0, 0, 21, 21, 33, 39, 50, 52, 87, 92, 97, 126, 127, 128, 130, 134, 136, 150, 177, 180, 222, 242, 307], "ζ = 1/4*": [14, 16, 20, 24, 31, 33, 40, 49, 52, 87, 92, 98, 126, 127, 129, 131, 133, 135, 149, 178, 180, 224, 243, 308], "ζ = 1/2*": [19, 22, 24, 28, 29, 39, 48, 48, 62, 85, 91, 98, 125, 126, 129, 130, 133, 135, 150, 180, 180, 226, 244, 310], "ζ = 3/4*": [19, 23, 25, 27, 28, 38, 43, 48, 75, 84, 87, 98, 122, 124, 127, 131, 131, 140, 154, 179, 181, 225, 244, 309], "ζ = 1": [18, 21, 23, 26, 27, 34, 43, 49, 80, 84, 84, 97, 121, 122, 125, 131, 132, 142, 156, 178, 181, 223, 243, 309]}, "(0, ζ, 0)": {"ζ = 0": [0, 0, 0, 21, 21, 33, 39, 50, 52, 87, 92, 97, 126, 127, 128, 130, 134, 136, 150, 177, 180, 222, 242, 307], "ζ = 1/4*": [12, 13, 20, 24, 27, 36, 40, 48, 55, 87, 90, 98, 125, 127, 128, 130, 132, 138, 150, 178, 180, 223, 243, 308], "ζ = 1/2*": [19, 21, 24, 28, 30, 42, 43, 55, 58, 84, 88, 99, 123, 125, 127, 129, 131, 140, 151, 177, 182, 224, 243, 309], "ζ = 3/4*": [20, 23, 26, 28, 29, 36, 42, 52, 73, 83, 86, 98, 122, 123, 125, 130, 132, 142, 155, 178, 181, 224, 243, 309], "ζ = 1": [18, 21, 23, 26, 27, 34, 43, 49, 80, 84, 84, 97, 121, 122, 125, 131, 132, 142, 156, 178, 181, 223, 243, 309]}, "(0, 0, ζ)": {"ζ = 0": [0, 0, 0, 21, 21, 33, 39, 50, 52, 87, 92, 97, 126, 127, 128, 130, 134, 136, 150, 177, 180, 222, 242, 307], "ζ = 1/8*": [9, 10, 16, 21, 24, 31, 38, 49, 52, 87, 93, 98, 126, 126, 128, 130, 133, 136, 150, 177, 180, 223, 242, 308], "ζ = 1/4*": [16, 17, 21, 21, 29, 32, 43, 47, 51, 86, 95, 99, 124, 126, 128, 129, 133, 137, 151, 178, 182, 224, 243, 310], "ζ = 3/8*": [18, 20, 20, 25, 30, 32, 43, 46, 61, 83, 98, 99, 123, 125, 128, 128, 133, 138, 152, 178, 183, 225, 243, 311], "ζ = 1/2": [15, 20, 21, 25, 32, 32, 42, 46, 70, 78, 98, 98, 122, 125, 128, 128, 133, 139, 153, 179, 184, 225, 243, 312]}}, "density_of_states": {"bin_width_cm-1": 20, "percent_of_modes": [3, 22, 10, 3, 12, 0, 24, 5, 4, 4, 0, 4, 4, 0, 0, 4]}, "mean_frequency_cm-1": 111, "mean_frequency_by_element_cm-1": {"Ag": 76, "Hg": 55, "Sn": 129, "Te": 106, "S": 233}, "debye_temperature_of_the_mean_frequency_K": 213, "widest_gap_cm-1": 61, "branch_groups": [{"branches": 12, "range_cm-1": [0, 100], "kinetic_energy_percent": {"Ag": 38, "Te": 27, "Hg": 21, "Sn": 12}}, {"branches": 7, "range_cm-1": [119, 156], "kinetic_energy_percent": {"Te": 69, "Ag": 17}}, {"branches": 2, "range_cm-1": [176, 184], "kinetic_energy_percent": {"Sn": 55, "Te": 43}}, {"branches": 1, "range_cm-1": [222, 228], "kinetic_energy_percent": {"S": 87}}, {"branches": 1, "range_cm-1": [242, 246], "kinetic_energy_percent": {"S": 87, "Ag": 12}}, {"branches": 1, "range_cm-1": [307, 314], "kinetic_energy_percent": {"S": 81, "Sn": 18}}], "zero_point_energy_meV_per_atom": 20.6, "vibrational_free_energy_meV_per_atom": {"50 K": 18, "100 K": 9, "200 K": -24, "298 K": -69, "600 K": -248, "1000 K": -547}, "vibrational_entropy_J_per_K_mol_atoms": {"50 K": 12.0, "100 K": 23.5, "200 K": 38.5, "298 K": 48.0, "600 K": 65.1, "1000 K": 77.8}, "isochoric_heat_capacity_J_per_K_mol_atoms": {"50 K": 13.2, "100 K": 19.6, "200 K": 23.2, "298 K": 24.1, "600 K": 24.7, "1000 K": 24.9}, "isochoric_specific_heat_at_298_K_J_per_g_K": 0.203, "mean_on_site_force_constant_N_per_m": {"Ag": 53, "Hg": 57, "Sn": 155, "Te": 104, "S": 112}, "rms_displacement_along_one_axis_at_298_K_Å": {"Ag": 0.209, "Hg": 0.194, "Sn": 0.127, "Te": 0.151, "S": 0.143}, "rms_displacement_along_one_axis_at_0_K_Å": {"Ag": 0.057, "Hg": 0.049, "Sn": 0.042, "Te": 0.044, "S": 0.056}, "rms_displacement_by_axis_at_298_K_Å": {"Ag": {"a": 0.206, "b": 0.206, "c": 0.214}, "Hg": {"a": 0.203, "b": 0.179, "c": 0.18}, "Sn": {"a": 0.126, "b": 0.127, "c": 0.125}, "Te": {"a": 0.16, "b": 0.15, "c": 0.146}, "S": {"a": 0.125, "b": 0.156, "c": 0.131}}}, "structure": {"cell": {"a": 8.739, "b": 8.94, "c": 7.628, "beta": 124.69}, "sites": [["Ag", "4b", 0, 0.219, 0], ["Hg", "2a", 0.5279, 0, 0.4713], ["Sn", "2a", 0.0243, 0, 0.4622], ["Te", "2a", 0.6351, 0, 0.1879], ["Te", "4b", 0.1214, 0.2446, 0.7298], ["S", "2a", 0.1451, 0, 0.2423]], "relaxed_in": "r²SCAN+rVV10", "starting_structure": "a calculated one from the Open Quantum Materials Database"}, "ground_state": {"method": "r²SCAN+rVV10", "program": "dft", "energy_above_hull_meV_per_atom": 46, "magnetic_order": "none"}, "notes_on_the_results": {"notes": ["For the interpolation, each force constant is shared among its pair's periodic images, with weights that fall as the seventh power of their distance, and the shares are then adjusted to meet Born and Huang's conditions of rotational invariance and zero stress. That leaves the modes at the superlattice's own wavevectors as they were calculated.", "With so small a gap the electrons are smeared by 0.15 eV, as a metal's are, which can put some of them across it.", "The zone's boundary is listed only where a wave doubles the cell. The softest mode there has 63% of its kinetic energy on Ag and 31% on Te. Ag moves furthest.", "The dispersion's lines are in the reciprocal axes of the conventional cell, and run from Γ up to the wave that doubles the primitive cell. A point with * is interpolated, which is least sure for the lowest branches, and can make a real mode imaginary, or an imaginary one real. Without the LO–TO splitting, its longitudinal modes may be too low at ζ = 0, and any interpolated point is less sure."]}, "run_times": {"this_property": ["r²SCAN+rVV10 single point, 164 runs: from 23 s (8 atoms, 480 k-points) to 4.5 min (16 atoms, 480 k-points) on 16 vCPUs (AMD EPYC), summing to 4.3 h.", "phonopy, phonon spectrum and thermal properties from given force constants (8 atoms): 2 s on 4 vCPUs (AMD EPYC).", "phonopy, phonon spectrum and thermal properties from given force constants (8 atoms): 1 s on 1 vCPU (Intel Xeon).", "phonopy, phonon density of states from given force constants (8 atoms): 1 s on 1 vCPU (Intel Xeon).", "phonopy, phonon dispersion from given force constants (8 atoms): 1 s on 1 vCPU (Intel Xeon).", "Together these used 68 vCPU-hours."]}}